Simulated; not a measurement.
{"material": "amorphous SiO₂/largely crystalline HfO₂ with an oxide layer of 75% Ta and 25% Sn", "family": "dipole layers between amorphous silica and largely crystalline hafnia", "design": {"dopant": "Ta", "codopant": "Sn", "share": 25}, "added_cations_1e14_per_cm2": {"Sn": 1.81, "Ta": 5.44}, "method": "Learned potentials made this structure. NEP89 quenched the two films, and PET-MAD relaxed them, and then, with every mass set to 25 u, melted the middle of the stack at 5000 K, held it at 3200 K for 4.5 ps, cooled it to 1400 K in 9 ps and then to 100 K, and relaxed it. r²SCAN at 500 eV (PAW, Γ point, dipole correction) then relaxed it for up to 12 steps, towards 0.12 eV/Å. Atoms tagged 0 stayed where the potentials put them, and those tagged 2 moved as one body. The undoped stacks' and crystalline oxides' values were calculated beforehand in the DFT code, with the same PAW files. A threshold shift is the vacuum step of a blank, which is the same stack with a layer of HfO₂, less this stack's.", "check_against_measurements": "This method missed its check: for six elements, differences between mean shifts were 0.32 V off, where 0.25 was allowed and predicting no change gives 0.44. That supports a large change's direction, and not its size. The other quantities are unchecked. No measured shift was compared for Sn.", "limits": "There is no silicon channel, gate metal or fixed charge, and the layer was put at the interface by hand. The potentials have no explicit long-range electrostatics. PET-MAD's energies favour large dipoles more than r²SCAN's do, so it probably exaggerates differences between layers. The slab's free faces can set its gap. The melt's height is fixed by an assumed volume for each oxide, which the added thickness mostly repeats.", "note": "This is one small glass. Its step scatters from glass to glass by 0.6 to 1.2 V, depending on the layer, so only the mean of many is a prediction. A state's shares are as the DFT code divides it among the atoms, and another division would give other shares.", "zero_of_the_shifts": "The blank only adds HfO₂ to HfO₂, which should shift nothing, yet its vacuum step lies 0.26 ± 0.05 V from that of the stack with no layer, for an unknown cause. So the zero of these shifts is unsure by about that much, and those from the blank were mostly more negative than the measured ones. This layer's mean shift is negative from the blank and positive from the stack with no layer, so the calculation doesn't show which way it moves a threshold.", "threshold_shift_of_all_cells_V": {"mean": -0.155, "standard_error": 0.073, "cells": 118, "mean_from_the_stack_with_no_layer": 0.145}, "r2SCAN": {"vacuum_step_hafnia_less_silica_eV": -0.617, "slab_gap_eV": 0.85, "highest_filled_state_shares": {"O": 0.95, "Si": 0.0, "Hf": 0.05, "Sn": 0.0, "Ta": 0.0}, "lowest_empty_state_shares": {"O": 0.52, "Si": 0.02, "Hf": 0.01, "Sn": 0.42, "Ta": 0.03}, "threshold_shift_V": -0.908, "largest_force_left_eV_per_angstrom": 0.13, "dopants": {"Sn": {"effective_coordination_number": 4.24, "oxygen_bond_angstrom": 2.011, "share_of_its_oxygens_on_Si": 0.12, "share_of_its_oxygens_on_Hf": 0.62}, "Ta": {"effective_coordination_number": 4.77, "oxygen_bond_angstrom": 1.927, "share_of_its_oxygens_on_Si": 0.26, "share_of_its_oxygens_on_Hf": 0.63}}, "Si_O_Si_bridges": 42, "oxygens_on_one_Si": 13, "O_O_bonds": 0}, "structure_from_the_learned_potentials": {"cell_angstrom": [10.5, 10.5, 30.0], "elements": "O Si Si O O O Si O O O O Si O Si Si O Si Si O O O Si Si O O O O O O O O O Si O O O Si Si O O O Si O O O O Si O Si O Si O O O O Si O O Si Si O O Si Si O O Si O Si O O O Hf O O Hf O O Hf O O O Hf Hf Hf O O Hf O O Hf O O Hf O O O Hf O O O O O O Hf Hf O O O O O O O O O O O Hf Hf O O O O O O Hf Hf O O Hf O O Hf Hf Hf O O O O Hf O Hf Hf Hf Sn Ta Ta Sn O O O O O O O O O O O O O Ta O O O Ta O Ta O Ta O", "tags": "110111100111101011111011101101111001010000000011000001100111110010010000122122112221122122111222111111122111211212221221112122122211222221111221111111111111111111111111111", "positions_angstrom": [[1.589, 2.634, 9.745], [1.976, 8.272, 9.598], [0.545, 3.571, 9.016], [0.39, 2.667, 12.185], [10.314, 4.48, 10.16], [5.3, 4.862, 12.807], [5.569, 0.9, 12.29], [4.433, 6.752, 5.429], [5.133, 9.379, 5.925], [10.368, 8.489, 13.427], [4.853, 5.533, 9.638], [1.007, 7.772, 12.454], [9.659, 1.277, 10.393], [8.955, 9.348, 7.066], [7.444, 0.322, 14.537], [5.259, 4.156, 5.485], [2.846, 2.881, 18.715], [10.101, 10.0, 13.968], [4.206, 0.015, 12.543], [5.465, 1.02, 10.664], [0.183, 6.367, 12.015], [8.358, 6.497, 8.319], [2.921, 10.026, 11.622], [8.361, 5.332, 11.952], [2.2, 3.601, 17.425], [4.256, 7.725, 7.867], [8.983, 6.635, 9.802], [2.975, 3.194, 11.955], [6.817, 6.023, 8.243], [5.586, 2.417, 12.832], [1.924, 8.712, 16.024], [6.148, 0.174, 15.507], [6.316, 0.6, 9.388], [9.848, 2.943, 8.042], [9.446, 10.3, 8.28], [6.813, 0.159, 13.03], [4.066, 5.213, 5.863], [1.765, 2.385, 11.344], [5.896, 3.523, 7.895], [5.955, 1.586, 5.97], [10.474, 4.151, 5.752], [6.244, 3.152, 6.35], [1.408, 8.662, 8.103], [2.59, 8.597, 5.862], [10.284, 9.016, 6.14], [8.441, 7.936, 7.64], [9.629, 5.712, 10.998], [8.186, 2.578, 12.168], [6.064, 0.06, 6.584], [7.864, 3.404, 6.163], [1.165, 8.214, 6.57], [2.559, 4.74, 5.416], [1.379, 4.453, 7.919], [7.49, 1.629, 8.849], [2.018, 0.805, 11.367], [1.242, 4.994, 6.367], [0.971, 6.608, 6.398], [2.544, 6.742, 9.476], [9.551, 1.792, 11.93], [8.644, 0.587, 9.393], [7.465, 10.039, 9.942], [6.762, 4.094, 10.306], [9.262, 3.897, 6.827], [3.867, 6.323, 8.656], [3.177, 9.257, 10.205], [5.434, 0.229, 8.083], [4.122, 8.143, 6.268], [0.933, 8.302, 10.823], [6.134, 4.733, 8.957], [9.126, 5.378, 7.469], [7.634, 10.082, 6.426], [3.843, 5.244, 7.462], [5.573, 1.246, 19.814], [5.538, 7.46, 22.768], [5.537, 10.183, 22.574], [2.82, 10.311, 14.795], [9.038, 7.459, 22.766], [7.29, 4.973, 24.529], [1.941, 5.404, 20.342], [7.27, 0.73, 20.846], [9.04, 10.183, 22.575], [0.287, 2.533, 24.579], [9.038, 3.68, 24.156], [4.977, 1.791, 16.372], [3.925, 3.579, 13.641], [3.787, 4.974, 24.529], [9.036, 2.209, 22.766], [4.148, 7.728, 19.395], [3.787, 7.782, 24.581], [7.287, 2.532, 24.584], [8.979, 10.35, 20.316], [3.832, 0.09, 16.609], [5.198, 9.575, 19.158], [9.039, 8.93, 24.158], [0.288, 7.782, 24.581], [0.288, 10.224, 24.532], [3.167, 8.838, 20.598], [5.612, 4.999, 20.338], [4.913, 3.627, 15.55], [10.032, 2.964, 16.774], [9.659, 4.991, 15.445], [8.655, 5.704, 18.726], [0.565, 4.206, 19.507], [0.287, 4.974, 24.529], [2.038, 3.68, 24.156], [9.197, 4.858, 20.431], [6.156, 7.039, 19.309], [3.658, 1.667, 14.664], [7.288, 10.222, 24.531], [3.808, 1.029, 20.833], [8.913, 3.002, 19.92], [9.039, 4.933, 22.572], [7.149, 6.217, 16.602], [2.038, 10.182, 22.574], [5.538, 4.934, 22.573], [5.538, 2.209, 22.769], [0.848, 0.215, 14.694], [5.538, 3.68, 24.156], [7.287, 6.345, 23.056], [3.932, 6.178, 20.861], [7.457, 4.284, 14.247], [0.207, 6.209, 21.004], [2.038, 2.208, 22.766], [4.26, 8.022, 17.367], [3.788, 2.533, 24.582], [3.787, 1.093, 23.057], [1.074, 4.412, 16.023], [7.288, 7.782, 24.583], [2.037, 4.934, 22.573], [2.038, 8.93, 24.157], [0.232, 0.73, 20.963], [8.682, 9.802, 14.812], [0.287, 6.344, 23.055], [5.539, 8.93, 24.158], [0.286, 1.094, 23.056], [2.037, 7.46, 22.765], [3.788, 10.224, 24.532], [9.279, 0.686, 18.602], [6.007, 3.142, 20.114], [2.078, 10.447, 20.375], [1.028, 9.404, 18.986], [7.287, 1.094, 23.058], [3.787, 6.345, 23.055], [10.3, 2.35, 18.693], [8.741, 6.963, 15.188], [5.635, 5.12, 16.599], [2.96, 7.239, 15.146], [1.0, 7.932, 17.682], [4.242, 2.23, 18.233], [7.109, 8.666, 17.165], [8.598, 8.477, 19.754], [2.232, 6.814, 18.918], [9.606, 0.435, 12.764], [1.588, 6.31, 16.377], [4.023, 8.681, 14.64], [7.353, 5.679, 21.018], [4.409, 6.058, 15.464], [3.185, 3.838, 19.965], [6.161, 0.86, 17.859], [2.053, 6.924, 13.54], [1.781, 1.67, 19.049], [7.859, 7.376, 18.449], [2.162, 9.17, 12.761], [4.943, 5.114, 18.272], [9.593, 7.631, 17.164], [8.366, 3.48, 15.67], [6.972, 3.535, 16.902], [5.452, 9.537, 17.269], [2.206, 4.172, 14.518], [6.939, 4.097, 12.261], [8.111, 1.776, 14.91]]}, "structure_after_r2SCAN": {"cell_angstrom": [10.5, 10.5, 30.0], "elements": "O Si Si O O O Si O O O O Si O Si Si O Si Si O O O Si Si O O O O O O O O O Si O O O Si Si O O O Si O O O O Si O Si O Si O O O O Si O O Si Si O O Si Si O O Si O Si O O O Hf O O Hf O O Hf O O O Hf Hf Hf O O Hf O O Hf O O Hf O O O Hf O O O O O O Hf Hf O O O O O O O O O O O Hf Hf O O O O O O Hf Hf O O Hf O O Hf Hf Hf O O O O Hf O Hf Hf Hf Sn Ta Ta Sn O O O O O O O O O O O O O Ta O O O Ta O Ta O Ta O", "tags": "110111100111101011111011101101111001010000000011000001100111110010010000122122112221122122111222111111122111211212221221112122122211222221111221111111111111111111111111111", "positions_angstrom": [[1.57, 2.593, 9.705], [1.939, 8.178, 9.578], [0.545, 3.571, 9.016], [0.474, 2.454, 12.226], [10.321, 4.427, 10.204], [5.346, 4.753, 12.664], [5.504, 0.778, 12.217], [4.433, 6.752, 5.429], [5.133, 9.379, 5.925], [10.313, 8.17, 13.677], [4.864, 5.538, 9.648], [1.035, 7.628, 12.436], [9.664, 1.209, 10.394], [8.955, 9.348, 7.066], [7.338, 0.141, 14.374], [5.259, 4.156, 5.485], [2.922, 2.807, 18.47], [10.01, 9.839, 14.004], [4.104, -0.055, 12.513], [5.379, 0.938, 10.613], [0.127, 6.281, 12.074], [8.358, 6.497, 8.319], [2.845, 9.917, 11.587], [8.347, 5.282, 11.965], [2.532, 3.508, 17.066], [4.256, 7.725, 7.867], [8.981, 6.601, 9.815], [3.052, 2.994, 11.84], [6.817, 6.023, 8.243], [5.634, 2.276, 12.796], [1.974, 8.62, 15.805], [5.988, 0.035, 15.248], [6.309, 0.568, 9.378], [9.848, 2.943, 8.042], [9.446, 10.3, 8.28], [6.782, -0.015, 12.844], [4.066, 5.213, 5.863], [1.788, 2.245, 11.262], [5.896, 3.523, 7.895], [5.955, 1.586, 5.97], [10.474, 4.151, 5.752], [6.244, 3.152, 6.35], [1.408, 8.662, 8.103], [2.59, 8.597, 5.862], [10.284, 9.016, 6.14], [8.441, 7.936, 7.64], [9.603, 5.655, 10.992], [8.308, 2.494, 12.262], [6.064, 0.06, 6.584], [7.864, 3.404, 6.163], [1.165, 8.214, 6.57], [2.559, 4.74, 5.416], [1.379, 4.453, 7.919], [7.481, 1.628, 8.902], [1.987, 0.663, 11.159], [1.242, 4.994, 6.367], [0.971, 6.608, 6.398], [2.497, 6.658, 9.431], [9.608, 1.622, 11.947], [8.627, 0.556, 9.391], [7.451, 10.002, 9.925], [6.802, 4.04, 10.27], [9.262, 3.897, 6.827], [3.867, 6.323, 8.656], [3.171, 9.062, 10.256], [5.434, 0.229, 8.083], [4.122, 8.143, 6.268], [0.894, 8.17, 10.824], [6.134, 4.733, 8.957], [9.126, 5.378, 7.469], [7.634, 10.082, 6.426], [3.843, 5.244, 7.462], [5.611, 1.108, 19.551], [5.546, 7.354, 22.431], [5.544, 10.077, 22.238], [2.725, 10.246, 14.685], [9.045, 7.353, 22.43], [7.297, 4.867, 24.192], [1.959, 5.306, 20.057], [7.322, 0.598, 20.511], [9.048, 10.077, 22.238], [0.295, 2.427, 24.242], [9.045, 3.574, 23.819], [4.865, 1.679, 16.215], [3.964, 3.48, 13.497], [3.794, 4.868, 24.193], [9.043, 2.103, 22.43], [4.148, 7.65, 19.142], [3.794, 7.676, 24.245], [7.295, 2.426, 24.248], [9.029, 10.257, 20.014], [3.742, -0.016, 16.457], [5.174, 9.497, 18.851], [9.047, 8.824, 23.821], [0.296, 7.676, 24.244], [0.296, 10.118, 24.195], [3.136, 8.771, 20.267], [5.623, 4.826, 20.009], [5.149, 3.455, 15.326], [10.231, 2.917, 16.456], [9.84, 4.98, 15.049], [8.722, 5.716, 18.308], [0.659, 4.171, 19.03], [0.294, 4.868, 24.193], [2.046, 3.574, 23.819], [9.206, 4.839, 20.076], [6.162, 7.023, 19.012], [3.51, 1.64, 14.554], [7.295, 10.116, 24.195], [3.815, 0.948, 20.523], [8.985, 2.965, 19.663], [9.047, 4.827, 22.235], [7.477, 6.37, 15.915], [2.046, 10.076, 22.238], [5.546, 4.828, 22.236], [5.546, 2.103, 22.432], [0.688, 0.08, 14.772], [5.546, 3.574, 23.82], [7.295, 6.239, 22.719], [3.96, 6.091, 20.518], [7.421, 4.257, 14.226], [0.22, 6.12, 20.65], [2.046, 2.102, 22.43], [4.226, 7.873, 17.061], [3.796, 2.427, 24.245], [3.795, 0.987, 22.721], [1.25, 4.343, 15.864], [7.296, 7.676, 24.246], [2.045, 4.828, 22.236], [2.046, 8.824, 23.82], [0.23, 0.762, 20.588], [8.52, 9.528, 14.67], [0.294, 6.238, 22.718], [5.546, 8.824, 23.821], [0.294, 0.988, 22.72], [2.045, 7.354, 22.428], [3.795, 10.118, 24.196], [9.236, 0.619, 18.274], [6.075, 3.001, 19.82], [2.098, 10.406, 20.109], [0.943, 9.376, 18.742], [7.294, 0.988, 22.721], [3.795, 6.239, 22.718], [10.321, 2.22, 18.477], [9.238, 6.861, 15.104], [6.034, 5.011, 16.053], [3.14, 7.154, 15.006], [1.128, 7.92, 17.473], [4.296, 2.074, 18.082], [7.117, 8.626, 16.919], [8.661, 8.371, 19.466], [2.268, 6.747, 18.654], [9.64, 0.174, 12.686], [1.642, 6.266, 16.161], [4.035, 8.66, 14.441], [7.364, 5.567, 20.616], [4.638, 5.982, 15.161], [3.311, 3.812, 19.657], [6.178, 0.766, 17.542], [2.193, 6.864, 13.377], [1.822, 1.634, 18.746], [7.82, 7.35, 18.203], [1.949, 9.181, 12.759], [5.443, 4.981, 17.761], [9.733, 7.725, 16.797], [8.574, 3.274, 15.377], [7.446, 3.564, 16.73], [5.421, 9.421, 16.985], [2.327, 4.244, 14.32], [6.975, 3.979, 12.186], [8.088, 1.54, 14.783]]}, "run_times": ["melt and quench of 2 cells with the learned potential PET-MAD, 64 runs (171 atoms): 2,475 to 5,397 s each on 4 vCPUs (AMD EPYC, Intel Xeon).", "r²SCAN relaxation, 128 runs (171 atoms): 139 to 2,448 s each on 16 vCPUs (AMD EPYC, Intel Xeon).", "HSE06 single point, 4 runs (171 atoms): 484 to 1,053 s each on 16 vCPUs (AMD EPYC, Intel Xeon)."]}